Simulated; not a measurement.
{"formula": "BaAu2P4", "space_group": "Fddd", "property": "refractive index and optical absorption", "method": {"name": "r²SCAN by independent particles, moved to HSE06's gap, without excitons, local fields, phonons or spin–orbit coupling", "program": "dft", "known_error": "In our tests on 54 crystals with direct gaps over 1.2 eV, it missed the refractive index measured below the gap by 3% on average, while Abbe numbers were about a quarter too high, and absorption near the edge was often only half the measured."}, "notes": ["If p, d or f levels of Au form a band edge, spin–orbit coupling mixes them, which can brighten a weak or forbidden transition, though not one that parity forbids, and can shrink the spread between polarisations.", "Coordinates of k are in the reciprocal axes of the conventional cell."], "caution": "Some of these results are doubtful; see the notes after them.", "values": {"refractive_index_at_long_wavelengths": 3.39, "electronic_permittivity": 11.5, "refractive_index_at_589_nm": 4.21, "refractive_index_at_589_nm_by_polarisation": {"along a": 4.37, "along b": 4.58, "along c": 3.65}, "birefringence_at_long_wavelengths": 0.561, "birefringence_at_589_nm": 0.922, "abbe_number": null, "onset_of_direct_absorption_at_1_per_μm_eV": 1.31, "onset_above_band_gap_eV": 0.63, "onset_of_direct_absorption_at_10_per_μm_eV": 2.0, "direct_absorption_at_589_nm_per_μm": 16, "efficiency_of_an_ideal_solar_cell_0.5_μm_thick_by_direct_absorption_percent": 13.5}, "structure": {"origin_choice": 2, "cell": {"a": 6.464, "b": 9.048, "c": 22.311}, "sites": [["Ba", "8a", 0.125, 0.125, 0.125], ["Au", "16g", 0.125, 0.125, 0.2891], ["P", "32h", 0.0639, 0.0115, 0.546]], "relaxed_in": "r²SCAN", "starting_structure": "a measured one from the Crystallography Open Database"}, "ground_state": {"method": "r²SCAN", "program": "dft", "energy_above_hull_meV_per_atom": 0, "magnetic_order": "none"}, "notes_on_the_results": {"notes": ["Every transition is moved up by 0.23 eV, which makes the least direct gap 1.09 eV, as in HSE06. The band gap in HSE06 is 0.68 eV, and without phonons nothing is absorbed between the two.", "The transition across r²SCAN's least direct gap, at a point near k = (0.7, 0.08, 0), is forbidden or nearly so: its Kane energy 2|p|²/m is under 0.01 eV. The first transition at that point whose mean Kane energy is 1 eV or more lies 1.18 eV higher.", "Some polarisation reaches 1 per μm at 1.26 eV, and at 1.55 eV all of them do, a spread of 0.29 eV. By axis, it is first reached at 1.31 eV along a, 1.26 eV along b and 1.55 eV along c.", "Up to 8 eV, the mean ε₂, smoothed, has a peak of 14 at 3.5 eV.", "Light of 589 nm lies above the direct gap, so the index there is the real part of a complex one, which we haven't tested and which can change fast with the wavelength. The mean index rises by 0.0367 from 656 to 486 nm, for an Abbe number of 87.4, which doesn't count, since the crystal absorbs at or near those wavelengths.", "Sunlight (AM1.5G) offers 61.0 mA/cm² above the band gap of 0.68 eV, of which a film 500 nm thick on a mirror, with no reflection at its front, absorbs 37.0. With only the radiative loss of a perfect absorber with that gap, a film's efficiency would be 13.5%. That counts only direct absorption. With so indirect a gap a real film also absorbs with a phonon's help, as silicon does, and could be far more efficient.", "Spin–orbit coupling, which is left out, widens the band gap by 0.06 eV, but hardly changes the least direct one.", "The onsets share the error of HSE06's gap. In our tests on 27 semiconductors to which it gave under 1 eV, HSE06 missed the measured gap by 0.2 eV on average.", "The remaining notes are on the crystal's structure and ground state.", "In r²SCAN, a gap as narrow as this crystal's is often half the real one, or less."]}, "run_times": {"this_property": ["HSE06 single point with band energies (14 atoms, 63 k-points, bands at 5 k-points): 2.1 min on 16 vCPUs (AMD EPYC).", "r²SCAN single point with independent-particle optics, 2 runs (14 atoms, 96 k-points): 14 s (1 k-point for the optics, 31 empty bands) and 5.8 min (71 empty bands) on 4 vCPUs (AMD EPYC).", "Together these used 57 vCPU-minutes."]}}